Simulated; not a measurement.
{"formula": "Mg3MnTe4", "space_group": "Pmn2_1", "property": "lattice thermal conductivity", "of": {"temperature_K": 300}, "method": {"name": "the phonons' Boltzmann equation with three-phonon, four-phonon and isotope scattering but none by spins, and wave-like tunnelling between branches, on forces from r²SCAN+rVV10", "program": "The DFT code, phono3py 4.13 and FourPhonon 1.3, with our own scripts for the force constants", "known_error": "In our test of r²SCAN near 300 K on 44 crystals that are bonded in three dimensions, it lay typically 13% above single crystals' measured values and 50% above polycrystals', and one in ten was off by a factor of 2. None of those was a metal or a magnet, or held hydrogen."}, "notes": ["The crystal is taken as perfectly ordered, and any mixing of its elements on one kind of site, as in a solid solution, would usually lower the conductivity, and greatly if their masses differ widely.", "The conductivity is a mean over directions, for the perfect lattice as it is at 0 K, whether or not that survives to this temperature.", "The force constants were fitted to the forces in 46 randomly displaced supercells, with Born charges found by perturbation theory with PBEsol+U, on the crystal as relaxed in that, with a U of 3.9 eV on Mn.", "The strongest bonds set the cubic forces' share, which says little of a loosely held atom.", "The carriers' medians are weighted by the heat that each mode carries, and that of the free path needn't be the product of the other two. These medians follow whichever modes still carry the heat, so more scattering can raise them.", "Branches are counted from the lowest at each wavevector.", "The phonons' mesh has 441 wavevectors, and a listed mode's share of the heat is that of all its equivalent wavevectors together. The modes nearest Γ also stand for the longer waves that the mesh misses, so their shares, and those of the lowest frequencies, depend on the mesh. The four-phonon rates are sampled at random, so the lifetime and share of a mode that is scattered mostly that way can be far off.", "Tunnelling between branches is in the conductivity, and is left out of the shares of the heat and of the medians.", "An element's sites are numbered in the order in which the structure lists them.", "The heat capacity and the diffusivity too are the vibrations' alone.", "Wavevectors q are in the reciprocal axes of the conventional cell.", "The values leave out spin–orbit coupling.", "The remaining notes are on the crystal's structure and ground state.", "Without a U, the gap in r²SCAN+rVV10 of a compound with moments on an open d shell can be several times too narrow.", "With spin–orbit coupling a gap in r²SCAN+rVV10 is usually too narrow, so it needn't be nearer the real one than the gap without.", "r²SCAN+rVV10 can choose the wrong magnetic order, or give one to a crystal that really has none."], "caution": "The crystal's structure or ground state is in some doubt; see the notes after the results.", "values": {"conductivity_W_per_m_K": 8.8, "conductivity_by_axis_W_per_m_K": {"a": 8.4, "b": 8.6, "c": 9.4}, "isotopically_pure_conductivity_W_per_m_K": 9.1, "conductivity_in_100_nm_grains_W_per_m_K": 4.0, "conductivity_by_axis_within_one_100_nm_grain_W_per_m_K": {"a": 3.9, "b": 3.9, "c": 4.2}, "frequency_below_which_heat_is_carried_in_100_nm_grains_cm-1": {"50%": 45, "90%": 83}, "percent_of_heat_by_the_lowest_three_branches_in_100_nm_grains": 40, "lattice_thermal_diffusivity_mm2_per_s": 7.4, "isochoric_heat_capacity_MJ_per_m3_K": 1.19, "heat_carriers": {"median_free_path_nm": 140, "median_speed_km_per_s": 1.7, "median_lifetime_ps": 86, "percent_of_heat_capacity_that_carries_half_the_heat": 1.3}, "frequency_below_which_heat_is_carried_cm-1": {"50%": 30, "90%": 65}, "percent_of_heat_by_frequency_cm-1": {"0 to 20": 23, "20 to 30": 27, "30 to 40": 17, "40 to 50": 11, "50 to 60": 9, "60 to 70": 5, "70 to 80": 3, "80 to 90": 2, "over 90": 3}, "percent_of_heat_by_branch": {"1": 20, "2": 25, "3": 22, "4": 3, "5": 2, "6": 3, "7 to 48": 25}, "modes_that_carry_the_most_heat": [{"branch": 3, "at": "q = (0, 0, 1/9)", "equivalent_wavevectors": 2, "frequency_cm-1": 20, "speed_km_per_s": 4.0, "lifetime_ps": 300, "percent_of_heat": 3.3}, {"branch": 3, "at": "q = (0, 1/7, 1/9)", "equivalent_wavevectors": 4, "frequency_cm-1": 29, "speed_km_per_s": 3.6, "lifetime_ps": 170, "percent_of_heat": 3.0}, {"branch": 3, "at": "q = (1/7, 0, 1/9)", "equivalent_wavevectors": 4, "frequency_cm-1": 26, "speed_km_per_s": 3.5, "lifetime_ps": 180, "percent_of_heat": 2.8}, {"branch": 3, "at": "q = (1/7, 1/7, 0)", "equivalent_wavevectors": 4, "frequency_cm-1": 29, "speed_km_per_s": 3.4, "lifetime_ps": 150, "percent_of_heat": 2.5}, {"branch": 2, "at": "q = (1/7, 0, 1/9)", "equivalent_wavevectors": 4, "frequency_cm-1": 14, "speed_km_per_s": 2.1, "lifetime_ps": 440, "percent_of_heat": 2.4}, {"branch": 3, "at": "q = (1/7, 1/7, 1/9)", "equivalent_wavevectors": 8, "frequency_cm-1": 34, "speed_km_per_s": 3.3, "lifetime_ps": 90, "percent_of_heat": 2.4}, {"branch": 3, "at": "q = (1/7, 0, 0)", "equivalent_wavevectors": 2, "frequency_cm-1": 20, "speed_km_per_s": 3.6, "lifetime_ps": 220, "percent_of_heat": 2.1}, {"branch": 3, "at": "q = (0, 1/7, 0)", "equivalent_wavevectors": 2, "frequency_cm-1": 22, "speed_km_per_s": 3.6, "lifetime_ps": 180, "percent_of_heat": 2.1}], "heat_capacity_weighted_anharmonic_linewidth_percent_of_frequency": 1.1, "cubic_forces_at_classical_thermal_displacements_percent_of_harmonic": 23, "four_phonon_percent_of_heat_carrying_phonons_scattering": 23, "tunnelling_percent_of_conductivity": 2}, "structure": {"cell": {"a": 9.067, "b": 7.847, "c": 7.399}, "sites": [["Mg", "2a", 0, 0.1649, 0], ["Mg", "4b", 0.2496, 0.3327, 0.4995], ["Mn", "2a", 0, 0.8326, 0.4994], ["Te", "2a", 0, 0.161, 0.6224], ["Te", "2a", 0, 0.8318, 0.1298], ["Te", "4b", 0.2468, 0.6688, 0.622]], "relaxed_in": "r²SCAN+rVV10", "starting_structure": "a calculated one from the Alexandria database"}, "ground_state": {"method": "r²SCAN+rVV10", "program": "dft", "energy_above_hull_meV_per_atom": 14, "magnetic_order": "antiferromagnetic"}, "notes_on_the_results": {"notes": ["The forces are those of the antiferromagnetic state that was calculated, at 0 K. Its spins then have less symmetry than the crystal, so the fit averages the force constants over their domains, and misses the harmonic forces by 0.6%. Heat that the spins carry is left out, and so is their scattering of phonons. That scattering would lower the lattice's part, above all where the spins are disordered. In our test at 300 K, MnF₂, MnO and MnTe, and NiO and Fe₂O₃ with a U, came out at 0.7 to 1.4 times their measured conductivities, but Cr₂O₃ at 3.4 times.", "The conductivity would be 35% higher without four-phonon scattering, and unchanged in the relaxation-time approximation.", "Our own correction for the longest sound waves, which phono3py's mesh samples poorly, gives 13% of the conductivity.", "The grains' walls are taken to scatter every phonon. The conductivity in grains includes 0.16 W/(m K) of tunnelling, which was calculated again with the walls' scattering added to the modes' widths. The values by axis within one grain include tunnelling.", "By the fitted force constants, the lowest optical mode at Γ is 37 cm⁻¹, moving the atoms mostly along a, with 77% of its kinetic energy on Te (68% on Te3) and 16% on Mn; and the lowest mode of the waves that double the cell, at q = (0, 1/2, 0), is 29 cm⁻¹, moving the atoms mostly along a, with 79% of its kinetic energy on Te (50% on Te3 and 14% on Te1) and 11% on Mn. Under 40 cm⁻¹ the fit can be off by tens of cm⁻¹, and can hide a weak instability. A mode can be low because its atoms are heavy, so these shares needn't show which atom is held most loosely.", "A separate calculation of its harmonic spectrum, by frozen waves, found no imaginary mode at its own wavevectors.", "The remaining notes are on the crystal's structure and ground state.", "The ground state's band edges weren't searched for again with spin–orbit coupling, so its gap with that may be too wide."]}, "run_times": {"this_property": ["Drawing of randomly displaced supercells: 2 s on 4 vCPUs (AMD EPYC).", "r²SCAN+rVV10 single point, 50 runs (spin-polarised): from 31 s (96 atoms, 4 k-points) to 3.4 min (128 atoms, 3 k-points) on 16 vCPUs, summing to 73 min.", "PBEsol+U single point, 2 runs (32 atoms, spin-polarised): 15 s (12 k-points) and 31 s (45 k-points) on 16 vCPUs (Intel Xeon).", "PBEsol+U relaxation (32 atoms, 12 k-points, spin-polarised, 4 steps): 50 s on 16 vCPUs (Intel Xeon).", "PBEsol+U single point with band energies, 2 runs (32 atoms, 45 k-points, spin-polarised): 48 s (bands at 5 k-points) and 2.3 min (bands at 56 k-points) on 16 vCPUs (Intel Xeon).", "PBEsol+U DFPT permittivity and Born charges with their ground state (32 atoms, 16 k-points, further k-points of its own for the field's response, spin-polarised): 4.1 min on 16 vCPUs (Intel Xeon).", "phono3py and FourPhonon, phonon Boltzmann transport with three-phonon scattering and randomly sampled four-phonon processes, after a fit of force constants to given forces (16 atoms, 441 three-phonon q-points): 4.1 min on 16 vCPUs (AMD EPYC).", "Together these used 23 vCPU-hours."]}}